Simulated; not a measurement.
{"formula": "Nb2VCo3", "space_group": "P6_3/mmc", "property": "Bader charges", "method": {"name": "r²SCAN, with Bader's analysis of the density", "program": "our DFT code", "known_error": "In our tests on over 100 crystals, our DFT code's and VASP's mean charges of an element differed by 0.01 e in the median, and by about 0.3 e at most, in perchlorates, where our DFT code's match a calculation with all the electrons."}, "notes": ["A Bader charge is not an oxidation state: in a salt it's usually smaller, and in an alloy it also counts how the atoms share the space.", "Our own script averages the atoms' charges, and gives any maximum of the density on a bond between two like atoms of a non-metal or metalloid to those atoms.", "Electrons between the atoms, as in an electride, count as an atom's unless the density has a maximum there.", "The remaining notes are on the crystal's structure and ground state.", "r²SCAN puts the magnetic metals Cr, Fe and Co too low in energy beside many of their compounds, so one that has been made can seem unstable, most of all where that element is among its competing phases.", "r²SCAN can give a metal moments that are too large, or that the real one lacks, and can choose the wrong order."], "caution": "The crystal's structure or ground state is in some doubt; see the notes after the results.", "values": {"mean_charges_e": {"Nb": 0.86, "V": 0.7, "Co": -0.81}, "mean_basin_volumes_Å3": {"Nb": 14.5, "V": 10.4, "Co": 13.3}}, "structure": {"cell": {"a": 4.898, "c": 7.65}, "sites": [["Nb", "4f", "1/3", "2/3", 0.0634], ["V", "2a", 0, 0, 0], ["Co", "6h", 0.8283, 0.6566, 0.25]], "relaxed_in": "r²SCAN", "starting_structure": "a calculated one from the Open Quantum Materials Database"}, "ground_state": {"method": "r²SCAN", "program": "our DFT code", "energy_above_hull_meV_per_atom": 15, "magnetic_order": "ferrimagnetic"}, "notes_on_the_results": {"notes": ["The remaining notes are on the crystal's structure and ground state.", "In its magnetic order, a distortion strains the crystal by up to 1.6%, which is averaged out in the structure that is given."]}, "run_times": {"this_property": ["Our DFT code, r²SCAN single point with Bader charges (12 atoms, 600 k-points, spin-polarised): 49 s on 16 vCPUs (AMD EPYC)."]}}